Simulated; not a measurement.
{"material": "amorphous SiO₂/largely crystalline HfO₂ with an oxide layer of 75% Pm and 25% W", "family": "dipole layers between amorphous silica and largely crystalline hafnia", "design": {"dopant": "W", "codopant": "Pm", "share": 75}, "added_cations_1e14_per_cm2": {"Pm": 5.44, "W": 1.81}, "method": "Learned potentials made this structure. NEP89 quenched the two films, and PET-MAD relaxed them, and then, with every mass set to 25 u, melted the middle of the stack at 5000 K, held it at 3200 K for 4.5 ps, cooled it to 1400 K in 9 ps and then to 100 K, and relaxed it. r²SCAN in our DFT code at 500 eV (PAW, Γ point, dipole correction) then relaxed it for up to 12 steps, towards 0.12 eV/Å. Atoms tagged 0 stayed where the potentials put them, and those tagged 2 moved as one body. The undoped stacks' and crystalline oxides' values were calculated beforehand in our DFT code, with the same PAW files. A threshold shift is the vacuum step of a blank, which is the same stack with a layer of HfO₂, less this stack's. The learned potential is poor for open 4f shells, so it melted La in place of Pm, and only the DFT relaxation tells the two apart. There Pm is trivalent, with its 4f electrons held in the core, so their levels are left out of the gap.", "check_against_measurements": "This method missed its check: for six elements, differences between mean shifts were 0.32 V off, where 0.25 was allowed and predicting no change gives 0.44. That supports a large change's direction, and not its size. The other quantities are unchecked. No measured shift was compared for Pm. No measured shift was compared for W.", "limits": "There is no silicon channel, gate metal or fixed charge, and the layer was put at the interface by hand. The potentials have no explicit long-range electrostatics. PET-MAD's energies favour large dipoles more than r²SCAN's do, so it probably exaggerates differences between layers. The slab's free faces can set its gap. The melt's height is fixed by an assumed volume for each oxide, which the added thickness mostly repeats.", "note": "This is one small glass. Its step scatters from glass to glass by 0.6 to 1.2 V, depending on the layer, so only the mean of many is a prediction. A state's shares are as our DFT code divides it among the atoms, and another division would give other shares.", "caution": "Some of these results are doubtful; see the notes after them.", "zero_of_the_shifts": "The blank only adds HfO₂ to HfO₂, which should shift nothing, yet its vacuum step lies 0.26 ± 0.05 V from that of the stack with no layer, for an unknown cause. So the zero of these shifts is unsure by about that much, and those from the blank were mostly more negative than the measured ones.", "threshold_shift_of_all_cells_V": {"mean": -0.418, "standard_error": 0.075, "cells": 128, "mean_from_the_stack_with_no_layer": -0.153}, "r2SCAN": {"vacuum_step_hafnia_less_silica_eV": -1.752, "slab_gap_eV": 3.188, "highest_filled_state_shares": {"O": 0.95, "Si": 0.02, "Hf": 0.0, "W": 0.0, "Pm": 0.03}, "lowest_empty_state_shares": {"O": 0.41, "Si": 0.01, "Hf": 0.03, "W": 0.52, "Pm": 0.04}, "threshold_shift_V": 0.662, "largest_force_left_eV_per_angstrom": 0.137, "dopants": {"Pm": {"effective_coordination_number": 5.64, "oxygen_bond_angstrom": 2.366, "share_of_its_oxygens_on_Si": 0.57, "share_of_its_oxygens_on_Hf": 0.3}, "W": {"effective_coordination_number": 4.2, "oxygen_bond_angstrom": 1.822, "share_of_its_oxygens_on_Si": 0.1, "share_of_its_oxygens_on_Hf": 0.1}}, "Si_O_Si_bridges": 39, "oxygens_on_one_Si": 18, "O_O_bonds": 0}, "structure_from_the_learned_potentials": {"cell_angstrom": [10.5, 10.5, 30.0], "elements": "O O O Si O O Si Si O O O O O O Si O O Si Si O O O Si O O Si Si Si Si O O O Si Si O O O O O O O O O Si O Si O O O O O O Si Si Si O Si O Si O Si O O Si O Si Si O O O O O O O Hf Hf O O O Hf O O O Hf O Hf Hf O O O O Hf O Hf O O Hf O Hf O Hf O O Hf O Hf O O O O O O Hf O O O O Hf Hf Hf O O O O O Hf O Hf O O O Hf Hf Hf O O Hf O Hf O O O O O O O W Pm O O O O Pm Pm O Pm O O O O Pm O W Pm O O O", "tags": "01010100010011000111100111110000001010000111001100110011100000001111001121211112211112222111111121111222212212222111221122211112121121122122112111111111111111111111111", "positions_angstrom": [[1.491, 1.993, 8.885], [2.224, 4.179, 10.272], [9.067, 2.102, 5.379], [1.82, 8.952, 11.477], [9.126, 8.83, 7.537], [8.976, 7.247, 16.496], [10.117, 4.784, 8.261], [3.852, 3.66, 6.548], [1.049, 8.034, 7.603], [5.272, 8.35, 10.242], [8.272, 7.332, 5.536], [5.706, 0.946, 8.106], [7.508, 1.917, 10.029], [0.245, 10.148, 8.993], [5.2, 6.271, 7.163], [8.322, 10.027, 5.341], [3.523, 3.583, 8.108], [0.796, 0.886, 9.837], [1.718, 2.438, 16.453], [2.792, 2.753, 13.124], [7.927, 8.469, 11.455], [2.605, 4.09, 5.636], [10.39, 8.672, 8.539], [1.722, 0.026, 10.942], [9.17, 6.318, 11.835], [8.622, 2.012, 11.209], [6.539, 9.192, 10.85], [9.76, 4.812, 11.44], [1.323, 4.971, 6.01], [8.034, 4.657, 5.733], [4.728, 7.453, 6.157], [4.507, 6.543, 8.61], [7.152, 0.854, 8.857], [3.943, 8.838, 6.453], [2.687, 9.149, 12.824], [4.949, 4.838, 6.458], [10.085, 4.82, 9.864], [9.481, 3.463, 7.557], [6.614, 1.457, 5.66], [8.233, 0.871, 7.638], [0.058, 4.29, 5.271], [7.199, 9.925, 9.58], [4.037, 3.67, 18.697], [3.987, 7.948, 9.315], [1.112, 4.947, 7.638], [1.286, 8.006, 5.991], [10.08, 1.566, 10.654], [3.73, 1.992, 10.302], [4.82, 10.1, 6.026], [6.773, 6.34, 7.424], [8.697, 3.598, 11.632], [9.879, 7.702, 9.698], [9.26, 3.594, 5.94], [5.319, 1.043, 6.516], [2.796, 2.957, 9.414], [0.278, 8.419, 11.901], [6.989, 2.222, 16.962], [9.29, 6.03, 7.621], [9.034, 8.709, 5.912], [0.013, 8.662, 5.263], [8.076, 6.075, 6.54], [2.578, 8.879, 5.602], [1.52, 6.485, 5.513], [8.101, 0.973, 6.015], [2.657, 8.032, 10.36], [8.537, 8.771, 16.112], [9.383, 7.806, 11.208], [8.626, 8.735, 14.464], [3.565, 8.89, 8.032], [4.25, 2.17, 6.12], [9.498, 9.974, 16.642], [5.958, 10.067, 12.059], [6.887, 5.398, 24.031], [5.409, 3.616, 20.727], [4.175, 5.635, 24.131], [6.269, 7.784, 18.189], [8.046, 5.672, 18.802], [10.152, 3.502, 19.768], [2.278, 3.901, 20.72], [4.292, 1.733, 24.17], [8.199, 0.284, 24.173], [2.133, 9.959, 17.154], [5.603, 1.418, 17.276], [9.229, 5.383, 20.39], [6.265, 6.411, 16.708], [6.957, 7.326, 23.344], [1.393, 3.591, 22.562], [5.254, 7.348, 24.564], [10.473, 3.516, 24.15], [5.859, 0.527, 20.588], [7.62, 8.427, 19.487], [8.802, 2.155, 20.121], [5.348, 4.242, 11.926], [1.518, 7.273, 19.525], [8.298, 1.277, 21.834], [5.679, 2.018, 13.751], [9.55, 9.106, 23.966], [5.192, 6.576, 19.417], [0.398, 10.401, 17.899], [7.977, 3.826, 21.073], [9.259, 8.922, 20.29], [8.016, 8.084, 24.737], [8.302, 6.208, 22.2], [9.165, 5.135, 23.724], [5.682, 1.982, 22.737], [4.213, 9.751, 20.113], [2.706, 2.142, 23.089], [4.886, 5.422, 22.316], [2.414, 9.026, 19.764], [2.321, 5.048, 23.568], [2.97, 0.025, 24.33], [8.474, 9.039, 22.256], [6.377, 3.904, 22.582], [3.974, 9.674, 15.036], [7.471, 2.201, 18.593], [9.737, 0.342, 19.662], [10.248, 6.795, 24.21], [4.165, 8.962, 23.8], [5.289, 2.136, 19.355], [7.992, 5.425, 16.875], [4.622, 3.683, 24.645], [5.483, 0.043, 24.29], [8.01, 3.322, 23.629], [2.534, 6.598, 21.188], [10.394, 7.318, 20.924], [1.46, 4.032, 18.836], [0.658, 1.984, 15.358], [9.377, 1.827, 23.507], [3.718, 0.89, 19.123], [0.198, 0.378, 24.118], [4.834, 9.156, 18.23], [3.926, 0.11, 16.883], [6.819, 0.142, 22.665], [4.046, 5.191, 20.304], [3.408, 9.819, 22.019], [2.868, 7.376, 24.026], [1.679, 0.246, 22.597], [7.015, 9.083, 16.564], [1.285, 6.853, 22.819], [5.79, 8.797, 22.397], [0.375, 1.793, 21.977], [0.038, 5.086, 22.137], [0.827, 8.822, 22.933], [3.202, 1.85, 16.226], [0.056, 8.583, 18.729], [1.036, 8.551, 15.203], [5.79, 3.822, 13.562], [4.2, 5.054, 16.81], [9.486, 4.836, 15.608], [8.376, 1.286, 12.632], [7.401, 4.442, 13.934], [6.672, 3.8, 16.731], [7.044, 10.466, 14.092], [9.508, 2.933, 14.265], [2.72, 5.807, 18.703], [2.794, 4.74, 12.312], [4.548, 4.724, 14.484], [1.882, 4.047, 16.767], [2.197, 6.771, 13.708], [3.363, 7.255, 16.033], [3.755, 1.031, 12.32], [0.28, 4.648, 12.685], [2.684, 8.232, 14.721], [10.177, 6.703, 14.37], [1.069, 1.99, 17.953], [7.866, 1.67, 15.747], [0.265, 5.661, 18.972]]}, "structure_after_r2SCAN": {"cell_angstrom": [10.5, 10.5, 30.0], "elements": "O O O Si O O Si Si O O O O O O Si O O Si Si O O O Si O O Si Si Si Si O O O Si Si O O O O O O O O O Si O Si O O O O O O Si Si Si O Si O Si O Si O O Si O Si Si O O O O O O O Hf Hf O O O Hf O O O Hf O Hf Hf O O O O Hf O Hf O O Hf O Hf O Hf O O Hf O Hf O O O O O O Hf O O O O Hf Hf Hf O O O O O Hf O Hf O O O Hf Hf Hf O O Hf O Hf O O O O O O O W Pm O O O O Pm Pm O Pm O O O O Pm O W Pm O O O", "tags": "01010100010011000111100111110000001010000111001100110011100000001111001121211112211112222111111121111222212212222111221122211112121121122122112111111111111111111111111", "positions_angstrom": [[1.491, 1.993, 8.885], [2.309, 4.077, 10.341], [9.067, 2.102, 5.379], [1.871, 8.984, 11.455], [9.126, 8.83, 7.537], [9.295, 7.356, 16.247], [10.117, 4.784, 8.261], [3.852, 3.66, 6.548], [1.049, 8.034, 7.603], [5.301, 8.333, 10.208], [8.272, 7.332, 5.536], [5.706, 0.946, 8.106], [7.53, 1.934, 10.025], [0.24, 10.142, 9.0], [5.2, 6.271, 7.163], [8.322, 10.027, 5.341], [3.523, 3.583, 8.108], [0.815, 0.882, 9.823], [1.935, 2.539, 16.065], [3.522, 2.825, 13.073], [7.957, 8.412, 11.415], [2.605, 4.09, 5.636], [10.39, 8.672, 8.539], [1.755, 0.049, 10.925], [9.275, 6.317, 11.875], [8.665, 2.02, 11.19], [6.581, 9.143, 10.819], [9.884, 4.823, 11.438], [1.323, 4.971, 6.01], [8.034, 4.657, 5.733], [4.728, 7.453, 6.157], [4.507, 6.543, 8.61], [7.152, 0.854, 8.857], [3.943, 8.838, 6.453], [2.788, 9.251, 12.756], [4.949, 4.838, 6.458], [10.13, 4.833, 9.858], [9.481, 3.463, 7.557], [6.614, 1.457, 5.66], [8.233, 0.871, 7.638], [0.058, 4.29, 5.271], [7.227, 9.926, 9.575], [4.201, 3.736, 18.467], [3.999, 7.948, 9.302], [1.112, 4.947, 7.638], [1.286, 8.006, 5.991], [10.107, 1.578, 10.622], [3.786, 1.853, 10.214], [4.82, 10.1, 6.026], [6.773, 6.34, 7.424], [8.837, 3.597, 11.682], [9.918, 7.685, 9.7], [9.26, 3.594, 5.94], [5.319, 1.043, 6.516], [2.848, 2.888, 9.414], [0.35, 8.408, 11.896], [7.273, 2.265, 16.813], [9.29, 6.03, 7.621], [9.034, 8.709, 5.912], [0.013, 8.662, 5.263], [8.076, 6.075, 6.54], [2.578, 8.879, 5.602], [1.52, 6.485, 5.513], [8.101, 0.973, 6.015], [2.681, 8.041, 10.348], [8.948, 8.924, 15.908], [9.438, 7.8, 11.211], [8.978, 8.879, 14.261], [3.565, 8.89, 8.032], [4.25, 2.17, 6.12], [9.956, 10.057, 16.498], [5.999, 10.0, 12.034], [7.146, 5.434, 23.732], [5.709, 3.7, 20.419], [4.433, 5.671, 23.832], [6.553, 7.934, 17.919], [8.36, 5.948, 18.592], [10.474, 3.521, 19.415], [2.549, 4.03, 20.467], [4.55, 1.769, 23.872], [8.457, 0.32, 23.874], [2.512, 9.841, 16.777], [5.818, 1.544, 17.031], [9.537, 5.392, 20.1], [6.569, 6.546, 16.421], [7.215, 7.362, 23.046], [1.651, 3.627, 22.263], [5.512, 7.384, 24.265], [10.731, 3.552, 23.851], [5.915, 0.582, 20.303], [7.778, 8.66, 19.274], [9.171, 2.148, 19.846], [5.335, 4.336, 11.874], [1.733, 7.336, 19.22], [8.536, 1.309, 21.537], [5.736, 1.706, 13.589], [9.808, 9.142, 23.667], [5.464, 6.562, 18.996], [0.907, 10.336, 17.794], [8.31, 3.832, 20.768], [9.518, 8.937, 19.987], [8.274, 8.12, 24.439], [8.56, 6.244, 21.901], [9.424, 5.171, 23.426], [5.941, 2.018, 22.439], [4.301, 9.889, 19.755], [2.964, 2.178, 22.79], [5.144, 5.458, 22.017], [2.322, 9.37, 19.424], [2.579, 5.084, 23.269], [3.228, 0.06, 24.031], [8.733, 9.075, 21.957], [6.635, 3.94, 22.284], [4.364, 9.622, 14.771], [7.761, 2.068, 18.411], [10.122, 0.324, 19.483], [10.507, 6.831, 23.912], [4.423, 8.998, 23.501], [5.498, 2.204, 19.084], [8.258, 5.567, 16.661], [4.881, 3.719, 24.346], [5.741, 0.079, 23.992], [8.268, 3.358, 23.33], [2.845, 6.787, 20.87], [10.678, 7.34, 20.662], [1.81, 4.061, 18.52], [0.874, 2.342, 14.904], [9.635, 1.863, 23.208], [3.867, 1.021, 18.781], [0.456, 0.414, 23.819], [5.031, 9.213, 17.98], [4.214, 0.195, 16.508], [7.077, 0.178, 22.366], [4.313, 5.283, 20.026], [3.619, 9.803, 21.699], [3.127, 7.412, 23.727], [1.937, 0.282, 22.298], [7.396, 9.236, 16.347], [1.543, 6.889, 22.52], [6.048, 8.833, 22.098], [0.614, 1.85, 21.671], [0.308, 5.124, 21.851], [1.085, 8.858, 22.635], [3.355, 1.801, 15.814], [0.201, 8.482, 18.403], [1.267, 8.449, 15.066], [5.533, 3.572, 13.453], [4.563, 5.236, 16.705], [9.562, 4.962, 15.248], [8.443, 1.268, 12.588], [7.199, 3.977, 13.926], [7.032, 3.876, 16.769], [7.183, 10.438, 13.986], [9.422, 2.988, 14.128], [2.993, 5.906, 18.417], [2.878, 4.73, 12.307], [4.578, 4.676, 14.528], [2.235, 4.106, 16.491], [2.524, 6.814, 13.506], [3.664, 7.245, 15.872], [3.962, 0.876, 12.189], [0.483, 4.693, 12.609], [2.946, 8.232, 14.595], [10.416, 6.799, 14.194], [1.33, 1.992, 17.555], [8.087, 1.682, 15.573], [0.583, 5.693, 18.704]]}, "notes_on_the_results": {"known_limit": "Where our DFT code holds a lanthanide's 4f shell in the core, it uses pslibrary's PAW files with an added f projector. That projector was set by agreement with VASP, so a repeat in VASP isn't wholly independent. "}, "run_times": ["melt and quench of 2 cells with the learned potential PET-MAD, 64 runs (167 atoms): 3,200 to 5,192 s each on 4 vCPUs (AMD EPYC, Intel Xeon).", "r²SCAN relaxation in our DFT code, 128 runs (167 atoms): 168 to 844 s each on 16 vCPUs (AMD EPYC, Intel Xeon).", "HSE06 single point in our DFT code, 4 runs (167 atoms): 476 to 1,114 s each on 16 vCPUs (AMD EPYC, Intel Xeon)."]}